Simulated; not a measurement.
{"formula": "LaRu2SiP", "space_group": "I4mm", "property": "electric field gradients and quadrupole couplings", "method": {"name": "r²SCAN", "program": "dft", "known_error": "In our tests on 74 crystals, 83 quadrupole couplings of various elements lay typically 10% from the measured ones, and within 25% four times in five, though small ones can be far off."}, "notes": ["The gradients are for atoms at rest. Vzz is the tensor's principal value of largest size. A coupling is the size of eQVzz/h, for the isotope's tabulated quadrupole moment Q (Stone, IAEA, INDC(NDS)-0833, 2021)."], "caution": "Some of these results are doubtful; see the notes after them.", "values": {"sites": {"La": {"Vzz_1e21_V_per_m2": -11.5, "asymmetry": 0.0, "Vzz_axis": "along c", "isotope": "139La", "quadrupole_coupling_size_MHz": 57.5, "highest_NQR_line_MHz": 12.3}, "Ru": {"Vzz_1e21_V_per_m2": 2.65, "asymmetry": 0.28, "isotope": "101Ru", "quadrupole_coupling_size_MHz": 29.5, "highest_NQR_line_MHz": 8.71}, "Si": {"Vzz_1e21_V_per_m2": 3.89, "asymmetry": 0.0}, "P": {"Vzz_1e21_V_per_m2": 3.32, "asymmetry": 0.0}}}, "structure": {"cell": {"a": 4.149, "c": 10.145}, "sites": [["La", "2a", 0, 0, 0], ["Ru", "4b", 0, 0.5, 0.2443], ["Si", "2a", 0, 0, 0.3578], ["P", "2a", 0, 0, 0.6372]], "relaxed_in": "r²SCAN", "starting_structure": "a calculated one from the Open Quantum Materials Database"}, "ground_state": {"method": "r²SCAN", "program": "dft", "energy_above_hull_meV_per_atom": 0, "magnetic_order": "none"}, "notes_on_the_results": {"notes": ["At Ru, Si and P, a coarser mesh of k-points may change the gradient by up to a quarter, or by 0.04 × 10²¹ V/m² where it is small."]}, "run_times": {"this_property": ["r²SCAN single point with electric field gradients, 2 runs (5 atoms): 21 s (2,025 k-points) and 35 s (4,608 k-points) on 4 vCPUs (AMD EPYC)."]}}